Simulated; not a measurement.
{"formula": "Ba3SrLa2Te6", "space_group": "C2/m", "property": "relaxed structure and formation energy", "method": {"name": "r²SCAN+rVV10", "program": "dft"}, "notes": ["A learned potential took the relaxation's first steps, and DFT finished it. No distortion of lower symmetry was looked for, except any that an order of spins or orbitals brings, so the crystal may be unstable against one.", "The values with spin–orbit coupling rest on a further run, with no atom moved. All the others leave it out.", "The hull is built from a list of measured and predicted phases of these elements, in the same method. Most of those were relaxed by a learned potential and then loosely by DFT, which in a few left the potential's cell as it was.", "The states at the Fermi level are averaged over about 0.1 eV.", "A label such as Ba1 counts that element's sites, in the structure's order.", "Our list of phases has no other structure of this formula, so none was compared."], "structure": {"cell": {"a": 8.213, "b": 14.219, "c": 8.328, "beta": 109.16}, "sites": [["Ba", "2a", 0, 0, 0], ["Ba", "4g", 0, 0.3348, 0], ["Sr", "2d", 0, 0.5, 0.5], ["La", "4h", 0, 0.1669, 0.5], ["Te", "4i", 0.2395, 0, 0.73], ["Te", "8j", 0.2458, 0.3315, 0.7316]], "relaxed_in": "r²SCAN+rVV10", "before_relaxation": {"source": "a calculated one from the Alexandria database", "space_group": "C2/m", "cell": {"a": 8.275, "b": 14.327, "c": 8.382, "beta": 109.2}, "sites": [["Ba", "2a", 0, 0, 0], ["Ba", "4g", 0, 0.3349, 0], ["Sr", "2d", 0, 0.5, 0.5], ["La", "4h", 0, 0.1667, 0.5], ["Te", "4i", 0.2381, 0, 0.7283], ["Te", "8j", 0.2457, 0.331, 0.7298]]}}, "values": {"formation_energy_eV_per_atom": -1.982, "energy_above_hull_meV_per_atom": 28, "cohesive_energy_eV_per_atom": 4.66, "band_gap_eV": 0.0, "states_at_fermi_level_per_eV_per_atom": 0.4, "unenhanced_sommerfeld_coefficient_mJ_per_K2_per_mol_of_atoms": 0.93, "density_g_per_cm3": 5.58, "volume_Å3_per_atom": 38.28, "magnetic_order": "none", "formation_energy_with_spin_orbit_eV_per_atom": -1.976, "band_gap_with_spin_orbit_eV": 0.0, "states_at_fermi_level_with_spin_orbit_per_eV_per_atom": 0.4, "dimensions_of_bonding": 3, "is_polar": false, "nearest_neighbours_Å": {"La–Te": 3.27, "Sr–Te": 3.31, "Ba–Te": 3.44}, "neighbours": {"Ba1": "6 Te (2 at 3.44 and 4 at 3.47 Å) [BaTe₆ octahedron, angles 86 to 94°]", "Ba2": "6 Te (2 at 3.45, 2 at 3.46 and 2 at 3.47 Å) [BaTe₆ octahedron, angles 86 to 95°]", "Sr": "6 Te at 3.31 Å [SrTe₆ octahedron]", "La": "6 Te at 3.27 Å [LaTe₆ octahedron]", "Te1": "2 La at 3.27 Å, 1 Sr at 3.31 Å and 3 Ba (1 at 3.44 and 2 at 3.46 Å)", "Te2": "2 La at 3.27 Å, 1 Sr at 3.31 Å and 3 Ba (1 at 3.45 and 2 at 3.47 Å)"}, "lowest_mixture_of_other_formulas": [{"formula": "BaTe", "space_group": "Fm-3m", "share_of_atoms": 0.5, "formation_energy_eV_per_atom": -2.114, "structure_is_from": "the Materials Project"}, {"formula": "LaTe", "space_group": "Fm-3m", "share_of_atoms": 0.333, "formation_energy_eV_per_atom": -1.842, "structure_is_from": "the Materials Project"}, {"formula": "SrTe", "space_group": "Fm-3m", "share_of_atoms": 0.167, "formation_energy_eV_per_atom": -2.04, "structure_is_from": "the Materials Project"}], "energy_above_that_mixture_meV_per_atom": 28}, "notes_on_the_results": {"notes": ["Through its 6 Te, each Ba shares edges with 6 Ba, 2 Sr and 4 La, and corners with 2 Sr and 4 La. Through its 6 Te, Sr shares edges with 6 Ba and 6 La, and corners with 6 Ba. Through its 6 Te, La shares edges with 6 Ba, 3 Sr and 3 La, and corners with 6 Ba.", "The formation energy is relative to bcc Ba, fcc Sr (ferromagnetic in r²SCAN+rVV10, unlike the real metal; the moments lower that metal by about 8 meV per Sr atom), double hcp La and trigonal Te.", "No lower state came from starting with parallel or opposed spins."], "on_the_method": {"known_error": "On compounds with a large volume per atom in our tests, it missed measured formation enthalpies by 0.06 eV per atom and volumes by 1.7% on average. Its competing phases and elements may have used any of our builds. Put on one zero, their energies agreed within 0.13 meV per atom in nine of ten, but about one magnetic run in fifty ended in another state."}}, "run_times": {"relaxation_and_ground_state": ["The learned potential PET-MAD, first guess at the structure, which DFT may not use (12 atoms): 9 s on 4 vCPUs (AMD EPYC).", "r²SCAN+rVV10 single point (12 atoms, 3×3×3 k-mesh, spin-polarised): 30 s on 4 vCPUs (AMD EPYC).", "r²SCAN+rVV10 single point, 12 runs (light settings): from 9 s (12 atoms, 90 k-points) to 24 s (24 atoms, 42 k-points, spin-polarised) on 16 vCPUs (AMD EPYC), summing to 3.1 min.", "r²SCAN+rVV10 relaxation, 2 runs (12 atoms): 19 s (6×6×6 k-mesh, 2 steps) and 22 s (100 k-points, 5 steps) on 16 vCPUs (AMD EPYC).", "r²SCAN+rVV10 single point with band energies (12 atoms, 96 k-points, bands at 150 k-points): 36 s on 16 vCPUs (AMD EPYC).", "r²SCAN+rVV10 single point with density of states (12 atoms, 36 k-points, 288-point k-mesh for the density of states): 20 s on 16 vCPUs (AMD EPYC).", "r²SCAN+rVV10+SOC single point with density of states (12 atoms, 36 k-points, 288-point k-mesh for the density of states): 77 s on 16 vCPUs (AMD EPYC).", "Together these used 99 vCPU-minutes."]}}